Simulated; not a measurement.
{"formula": "GdCrOS2", "space_group": "C2/m", "property": "Mössbauer parameters", "of": {"nucleus": "155Gd"}, "method": {"name": "r²SCAN", "program": "dft", "known_error": "In our tests its isomer shifts missed 17 measured ones by 0.02 mm/s on average, of a range of 0.7."}, "notes": ["The parameters are for atoms at rest. Velocities are for the γ ray of 86.5 keV. The coupling is eQVzz, for the ground level's tabulated quadrupole moment Q of +1270 mb (Stone, IAEA, INDC(NDS)-0833, 2021).", "The isomer shift is against a source in SmPd₃, from the density at the nucleus by a straight line that is fitted to the measured shifts of 17 sites. Thirteen of those sites are in closely related silicides, and none is in an oxide. In our tests on three metals, Vzz was 0.4 to 1.6 times the measured one.", "Spin–orbit coupling is left out, which can move the gradients at and beside Gd. In our tests it moved some heavy elements' by next to nothing, and Bi's in Bi₂Se₃ by over half.", "The gradients are those of the magnetic state, whose order, uneven filling of the orbitals or slight distortion can give a site a gradient or an asymmetry that the structure's symmetry forbids.", "The remaining notes are on the crystal's structure and ground state.", "r²SCAN can choose the wrong magnetic order, or give one to a crystal that really has none."], "caution": "The crystal's structure or ground state is in some doubt; see the notes after the results.", "structure": {"cell": {"a": 11.404, "b": 3.627, "c": 7.818, "beta": 90.58}, "sites": [["Gd", "4i", 0.2353, 0, 0.2955], ["Cr", "2a", 0, 0, 0], ["Cr", "2d", 0, 0.5, 0.5], ["O", "4i", 0.333, 0, 0.5619], ["S", "4i", 0.0473, 0, 0.6993], ["S", "4i", 0.3616, 0, 0.9687]], "relaxed_in": "r²SCAN", "starting_structure": "a calculated one, made by putting other elements into a structure from the Materials Project or the Crystallography Open Database and relaxing it with the learned potential PET-OMat"}, "values": {"sites": {"Gd": {"isomer_shift_mm_per_s": 0.56, "quadrupole_coupling_mm_per_s": 8.24, "Vzz_1e21_V_per_m2": 18.7, "asymmetry": 0.25, "Vzz_axis": "along a"}}}, "ground_state": {"method": "r²SCAN", "program": "dft", "energy_above_hull_meV_per_atom": 1, "magnetic_order": "antiferromagnetic"}, "notes_on_the_results": {"notes": ["No hyperfine field is given, since in our tests at Eu and Gd its contact part was 3 to 8 times the whole measured field.", "The remaining notes are on the crystal's structure and ground state.", "Without a U, the gap in r²SCAN of a compound with moments on an open d shell can be several times too narrow."]}, "run_times": {"this_property": ["r²SCAN single point with electric field gradients (20 atoms, 120 k-points, spin-polarised): 81 s on 16 vCPUs (Intel Xeon)."]}}